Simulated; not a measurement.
{"formula": "BaRh2IrGa4", "space_group": "R-3m", "property": "relaxed structure and formation energy", "method": {"name": "r²SCAN", "program": "dft", "known_error": "On alloys and other crystals with few anions or none in our tests, it missed measured formation enthalpies by 0.05 eV per atom and volumes by 1.5% on average. Its competing phases and elements may have used any of our builds. Put on one zero, their energies agreed within 0.13 meV per atom in nine of ten, but about one magnetic run in fifty ended in another state."}, "notes": ["A learned potential took the relaxation's first steps, and DFT finished it. No distortion of lower symmetry was looked for, except any that an order of spins or orbitals brings, so the crystal may be unstable against one.", "The values with spin–orbit coupling rest on a further run, with no atom moved. All the others leave it out.", "The hull is built from a list of measured and predicted phases of these elements, in the same method. Most of those were relaxed by a learned potential and then loosely by DFT, which in a few left the potential's cell as it was.", "In our tests the cohesive energies of 22 transition metals missed by 0.4 eV per atom on average, and a compound carries its elements' errors in proportion.", "The states at the Fermi level are averaged over about 0.1 eV.", "A label such as Ga1 counts that element's sites, in the structure's order.", "The formation energy is relative to bcc Ba, fcc Rh, fcc Ir and α-Ga.", "Our list of phases has no other structure of this formula, so none was compared."], "values": {"formation_energy_eV_per_atom": -0.595, "energy_above_hull_meV_per_atom": 94, "cohesive_energy_eV_per_atom": 4.52, "band_gap_eV": 0.0, "states_at_fermi_level_per_eV_per_atom": 0.41, "unenhanced_sommerfeld_coefficient_mJ_per_K2_per_mol_of_atoms": 0.98, "density_g_per_cm3": 8.98, "volume_Å3_per_atom": 18.82, "magnetic_order": "none", "formation_energy_with_spin_orbit_eV_per_atom": -0.588, "band_gap_with_spin_orbit_eV": 0.0, "states_at_fermi_level_with_spin_orbit_per_eV_per_atom": 0.42, "dimensions_of_bonding": 3, "is_polar": false, "nearest_neighbours_Å": {"Ir–Ga": 2.56, "Rh–Ga": 2.56, "Ba–Ga": 3.36}, "neighbours": {"Ba": "6 Ga at 3.36 Å, 6 Rh at 3.98 Å and 6 Ba at 4.22 Å [2 more Ga at 3.94 Å]", "Rh": "7 Ga (3 at 2.56, 3 at 2.58 and 1 at 2.67 Å) and 3 Ir at 2.99 Å", "Ir": "8 Ga (2 at 2.56 and 6 at 2.61 Å) and 6 Rh at 2.99 Å", "Ga1": "4 Rh (3 at 2.56 and 1 at 2.67 Å), 3 Ir at 2.61 Å and 3 Ga at 2.93 Å", "Ga2": "1 Ir at 2.56 Å, 3 Rh at 2.58 Å, 3 Ga at 2.93 Å and 3 Ba at 3.36 Å"}, "lowest_mixture_of_other_formulas": [{"formula": "BaIr2Ga3", "space_group": "Cmcm", "share_of_atoms": 0.375, "formation_energy_eV_per_atom": -0.632, "structure_is_from": "OQMD"}, {"formula": "BaRh2Ga3", "space_group": "Cmcm", "share_of_atoms": 0.375, "formation_energy_eV_per_atom": -0.721, "structure_is_from": "OQMD"}, {"formula": "RhGa", "space_group": "Pm-3m", "share_of_atoms": 0.25, "formation_energy_eV_per_atom": -0.727, "structure_is_from": "the Materials Project"}], "energy_above_that_mixture_meV_per_atom": 94}, "structure": {"cell": {"a": 4.222, "c": 29.252}, "sites": [["Ba", "3a", 0, 0, 0], ["Rh", "6c", 0, 0, 0.2257], ["Ir", "3b", 0, 0, 0.5], ["Ga", "6c", 0, 0, 0.1345], ["Ga", "6c", 0, 0, 0.4125]], "relaxed_in": "r²SCAN", "before_relaxation": {"source": "a calculated one from the Alexandria database", "space_group": "R-3m", "cell": {"a": 4.271, "c": 29.28}, "sites": [["Ba", "3a", 0, 0, 0], ["Rh", "6c", 0, 0, 0.2261], ["Ir", "3b", 0, 0, 0.5], ["Ga", "6c", 0, 0, 0.1342], ["Ga", "6c", 0, 0, 0.4113]]}}, "notes_on_the_results": {"notes": ["No lower state came from starting with parallel or opposed spins."]}, "run_times": {"relaxation_and_ground_state": ["The learned potential PET-MAD, first guess at the structure, which DFT may not use (8 atoms): 11 s on 4 vCPUs (AMD EPYC).", "r²SCAN single point, 8 runs (8 atoms): from 9 s (338 k-points, light settings) to 29 s (338 k-points, spin-polarised, light settings) on 4 vCPUs (Intel Xeon), summing to 2.2 min.", "r²SCAN single point, 4 runs (16 atoms, spin-polarised, light settings): from 9 s (169 k-points) to 25 s (196 k-points) on 16 vCPUs (AMD EPYC), summing to 68 s.", "r²SCAN relaxation (8 atoms, 338 k-points, 5 steps): 9 s on 16 vCPUs (AMD EPYC).", "r²SCAN single point with band energies (8 atoms, 392 k-points, bands at 180 k-points): 10 s on 16 vCPUs (AMD EPYC).", "r²SCAN single point with density of states (8 atoms, 121 k-points, 968-point k-mesh for the density of states): 21 s on 4 vCPUs (Intel Xeon).", "r²SCAN+SOC single point with density of states (8 atoms, 121 k-points, 968-point k-mesh for the density of states): 30 s on 16 vCPUs (AMD EPYC).", "Together these used 42 vCPU-minutes."]}}